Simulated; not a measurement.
{"formula": "PtAg5Au4", "space_group": "P4/mmm", "property": "electric field gradients and quadrupole couplings", "method": {"name": "r²SCAN", "program": "dft", "known_error": "These runs use's own PAW data, which differ from the ground state's."}, "notes": ["The gradients are for atoms at rest. Vzz is the tensor's principal value of largest size. A coupling is the size of eQVzz/h, for the isotope's tabulated quadrupole moment Q (Stone, IAEA, INDC(NDS)-0833, 2021). A site's number counts its element's sites in the structure's order.", "Spin–orbit coupling is left out, which can move the gradients at and beside Pt and Au. In our tests it moved some heavy elements' by next to nothing, and Bi's in Bi₂Se₃ by over half."], "caution": "Some of these results are doubtful; see the notes after them.", "values": {"sites": {"Pt": {"Vzz_1e21_V_per_m2": null}, "Ag1": {"Vzz_1e21_V_per_m2": -2.63, "asymmetry": 0.0}, "Ag2": {"Vzz_1e21_V_per_m2": -2.45, "asymmetry": 0.0}, "Ag3": {"Vzz_1e21_V_per_m2": -2.58, "asymmetry": 0.0}, "Au1": {"Vzz_1e21_V_per_m2": 6.6, "asymmetry": 0.0, "Vzz_axis": "along c", "isotope": "197Au", "quadrupole_coupling_size_MHz": 87.3, "highest_NQR_line_MHz": 43.6}, "Au2": {"Vzz_1e21_V_per_m2": 7.03, "asymmetry": 0.0, "Vzz_axis": "along c", "isotope": "197Au", "quadrupole_coupling_size_MHz": 92.9, "highest_NQR_line_MHz": 46.5}}}, "structure": {"cell": {"a": 2.859, "c": 20.917}, "sites": [["Pt", "1a", 0, 0, 0], ["Ag", "1d", 0.5, 0.5, 0.5], ["Ag", "2h", 0.5, 0.5, 0.0958], ["Ag", "2h", 0.5, 0.5, 0.2977], ["Au", "2g", 0, 0, 0.1967], ["Au", "2g", 0, 0, 0.3989]], "relaxed_in": "r²SCAN", "starting_structure": "a calculated one from the Alexandria database"}, "ground_state": {"method": "r²SCAN", "program": "dft", "energy_above_hull_meV_per_atom": 16, "magnetic_order": "none"}, "notes_on_the_results": {"notes": ["In 10²¹ V/m², Vzz comes out as +1.34 (asymmetry 0.00) at Pt. That isn't given as a value, since it changes much with the k-points.", "At Au1, a coarser mesh of k-points changes the gradient by 6%.", "By Löwdin's projections in the DFT code, Au1's d orbitals hold 9.79 electrons, and dxy + dx²−y² − (dxz + dyz)/2 − dz² is −0.02, with z along the axis of Vzz; Au2's d orbitals hold 9.79 electrons, and dxy + dx²−y² − (dxz + dyz)/2 − dz² is −0.02, with z along the axis of Vzz. These counts move charge from anions to cations, so they compare only between sites with like neighbours, and to about 0.03 electron. A positive imbalance makes Vzz more positive, but uneven p orbitals, which aren't counted, often outweigh it.", "The gradient at Au1 and Au2 is less sure than the known error says. Those of linear gold(I) were 11 to 38% too small, and those of square-planar gold(III) up to 1.9 mm/s off, most of all where the measured one is near zero.", "At Ag1, Ag2 and Ag3, a coarser mesh of k-points may change the gradient by up to a quarter, or by 0.04 × 10²¹ V/m² where it is small."]}, "run_times": {"this_property": ["r²SCAN single point with electric field gradients (10 atoms, 2,352 k-points): 2.0 min on 4 vCPUs (Intel Xeon).", "r²SCAN single point with electric field gradients on a coarser k-mesh as a check (10 atoms, 1,156 k-points): 54 s on 4 vCPUs (Intel Xeon).", "r²SCAN single point (10 atoms, 576 k-points): 35 s on 4 vCPUs (AMD EPYC).", "Together these used 14 vCPU-minutes."]}}